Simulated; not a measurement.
{"formula": "Ti3Ga2Sn", "space_group": "Cmmm", "property": "Mössbauer parameters", "of": {"nucleus": "119Sn"}, "method": {"name": "r²SCAN", "program": "dft", "known_error": "In our tests its isomer shifts missed 27 measured ones by 0.12 mm/s on average, and its splittings were typically a quarter off, and too large for tin(II)."}, "notes": ["The parameters are for atoms at rest. Velocities are for the γ ray of 23.87 keV. The splitting has the sign of eQVzz, for the excited level's tabulated quadrupole moment Q of −132 mb (Stone, IAEA, INDC(NDS)-0833, 2021).", "The hyperfine field rests on the calculated magnetic order, leaves out its orbital and dipolar parts, and isn't given as a value. At Sb in Pd₂MnSb it was 15% too large (Phys. Rev. C 13, OSTI 7362589).", "The isomer shift is against CaSnO₃ or SnO₂, from the density at the nucleus by a straight line that is fitted to the measured shifts of 27 sites. How well it ranks similar crystals hasn't been tested.", "Spin–orbit coupling is left out, which can move the gradients at and beside Sn. In our tests it moved some heavy elements' by next to nothing, and Bi's in Bi₂Se₃ by over half.", "The gradients are those of the magnetic state, whose order, uneven filling of the orbitals or slight distortion can give a site a gradient or an asymmetry that the structure's symmetry forbids."], "caution": "The crystal's structure or ground state is in some doubt; see the notes after the results.", "structure": {"cell": {"a": 4.05, "b": 12.119, "c": 4.086}, "sites": [["Ti", "2a", 0, 0, 0], ["Ti", "4i", 0, 0.3297, 0], ["Ga", "4j", 0, 0.173, 0.5], ["Sn", "2c", 0.5, 0, 0.5]], "relaxed_in": "r²SCAN", "starting_structure": "a calculated one from the Alexandria database"}, "values": {"sites": {"Sn": {"isomer_shift_mm_per_s": 1.64, "quadrupole_splitting_mm_per_s": 1.39, "Vzz_1e21_V_per_m2": -16.8, "asymmetry": 0.13, "Vzz_axis": "along c", "contact_hyperfine_field_T": null}}}, "ground_state": {"method": "r²SCAN", "program": "dft", "energy_above_hull_meV_per_atom": 80, "magnetic_order": "antiferromagnetic", "kind_of_order_is_decided_in_this_method": false}, "notes_on_the_results": {"notes": ["At Sn the calculation gives a contact hyperfine field of zero.", "By Löwdin's projections, Sn's valence shell holds 1.26 s and 3.00 p electrons, of which the p orbital along the axis of Vzz holds 1.16 electrons, and the two across it 0.92 each on average. These counts move charge from anions to cations, so they compare only between sites with like neighbours, and to about 0.03 electron. In our tests such counts followed large changes of a gradient, but not always those of about 10%. In a few test crystals an s electron was worth about +3.6 mm/s of shift, and a p electron −0.4.", "The remaining notes are on the crystal's structure and ground state.", "The magnetic order is undecided, since the lowest states are too close to rank with confidence. Only some starts reach its moments, and DFT often gives such a metal moments that the real one lacks, so this one's may not be real."]}, "run_times": {"this_property": ["r²SCAN single point with electric field gradients, 2 runs (12 atoms, spin-polarised): 31 s (432 k-points) and 75 s (960 k-points) on 16 vCPUs (Intel Xeon).", "r²SCAN single point (12 atoms, 432 k-points, spin-polarised): 63 s on 16 vCPUs (Intel Xeon).", "Together these used 45 vCPU-minutes."]}}